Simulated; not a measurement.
{"formula": "RbNpCl6", "space_group": "P-31c", "property": "effective masses", "method": {"name": "r²SCAN+rVV10 without spin–orbit coupling or phonons, as the bare bands' conductivity masses, averaged over each edge's carriers at 300 K", "program": "The DFT code and BoltzTraP2 26.3.1"}, "notes": ["A carrier's mass is the harmonic mean over directions.", "The distance to the next band is the least at one k-point, among the states within 0.1 eV of the edge.", "The moments are held in their order, which a real crystal may have lost at 300 K. Another order, even of nearly the same energy, can halve or double a heavy mass.", "Values are capped at 50 mₑ. A heavier mass is only rough, and the interpolation's noise can make it far too light.", "In reality an actinide's 5f bands are much changed by spin–orbit coupling and by correlation, which are left out, so the figures for any edge that is made of them are only a rough guide.", "Coordinates of k are in the reciprocal axes of the conventional cell.", "The remaining notes are on the crystal's structure and ground state.", "A partly filled 5f shell has several states in r²SCAN, and a calculation can end in one that is up to 0.1 eV per atom above the lowest, with another gap and another ranking of the magnetic orders.", "The ground state's moments on neptunium are the spins alone, without the orbital moments that spin–orbit coupling brings. The real moments on neptunium, and their order, may be quite different, or they may vanish.", "r²SCAN puts the filled 5f levels of neptunium too high and the empty ones too low, so the real gap may be much wider than r²SCAN's, as it was by 1.5 to 2 eV in our tests of three dioxides.", "The ground state's two gaps alone don't show whether spin–orbit coupling has inverted the bands.", "With spin–orbit coupling a gap in r²SCAN+rVV10 is usually too narrow, unless the bands are inverted, so it needn't be nearer the real one than the gap without.", "r²SCAN+rVV10 can choose the wrong magnetic order, or give one to a crystal that really has none."], "caution": "Some of these results are doubtful; see the notes after them.", "values": {"electron_mass_mₑ": 6.4, "electron_masses_by_direction_mₑ": {"in the ab plane": 4.2, "along c": "over 50"}, "electron_density_of_states_mass_mₑ": 10, "effective_density_of_conduction_states_at_300_K_per_cm3": 8.3e+20, "conduction_bottom_at": "L", "distance_to_the_next_conduction_band_of_its_spin_eV": 0.0, "hole_mass_mₑ": "over 50", "hole_masses_by_direction_mₑ": {"in the ab plane": "over 50", "along c": "over 50"}, "hole_density_of_states_mass_mₑ": 25, "effective_density_of_valence_states_at_300_K_per_cm3": 3.1e+21, "valence_top_at": "near k = (0.67, −0.33, 0.01)", "distance_to_the_next_valence_band_of_its_spin_eV": 0.32}, "structure": {"cell": {"a": 6.836, "c": 12.707}, "sites": [["Rb", "2c", "1/3", "2/3", 0.25], ["Np", "2b", 0, 0, 0], ["Cl", "12i", 0.0793, 0.3317, 0.6149]], "relaxed_in": "r²SCAN+rVV10", "starting_structure": "a calculated one from the Alexandria database"}, "ground_state": {"method": "r²SCAN+rVV10", "program": "dft", "energy_above_hull_meV_per_atom": 26, "magnetic_order": "antiferromagnetic", "kind_of_order_is_decided_in_this_method": false}, "notes_on_the_results": {"notes": ["Spin–orbit coupling, which is left out, takes much of r²SCAN+rVV10's gap, so the real masses may be far from these, and even several times lighter.", "Electrons, whose edge lies at L: 4.25 mₑ in the ab plane and 27000 along c, with a harmonic mean of 6.37. Their density-of-states mass, with all bands and valleys, is 10.3 mₑ. At the edge's own wavevector, the next band of its spin lies 0.16 eV higher. Among the states within 0.1 eV of the edge, that vertical distance falls to zero.", "The valence band comes within 0.02 eV of its top at L too.", "Holes, whose edge lies at a point near k = (0.67, −0.33, 0.01): 1000 mₑ in the ab plane and 41000 along c, with a harmonic mean of 1500. Their band comes within 0.02 eV of that edge at L, where the gap counts as direct. Their density-of-states mass, with all bands and valleys, is 25.0 mₑ. At the edge's own wavevector, the next band of its spin lies 0.32 eV lower. Among the states within 0.1 eV of the edge, that vertical distance is no smaller.", "HSE06 puts the valence top near k = (0.33, 0, 0), so the holes' masses may differ from these.", "The gap of these bands, 1.08 eV, is well under HSE06's, 2.70, so their edges may be other states than the real ones, or have other shapes.", "The remaining notes are on the crystal's structure and ground state.", "The magnetic order is undecided, since the lowest states are too close to rank with confidence.", "The gap depends on the order: in r²SCAN+rVV10 and on the same k-points, another state, with a net moment of 2.0 μB per formula unit, has a gap that is 0.06 eV narrower."], "on_the_method": {"known_error": "We have no test on magnets or on bands as narrow as its electrons' and holes', whose masses depend strongly on the functional, and whose real carriers often hop as small polarons."}}, "run_times": {"this_property": ["r²SCAN+rVV10 single point with band energies, 5 runs (16 atoms, 75 k-points, spin-polarised): from 38 s (bands at 30 k-points) to 2.7 min (bands at 320 k-points) on 16 vCPUs, summing to 6.6 min.", "BoltzTraP2, band interpolation and Boltzmann transport (16 atoms, 12 bands, 76 irreducible k-points): 3 s on 4 vCPUs (AMD EPYC).", "Together these used 1.8 vCPU-hours."]}}